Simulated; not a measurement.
{"property": "core-level binding energies and their shifts (XPS)", "surface": "hydroxylated monoclinic HfO₂(-111), with 2.3 terminal OH and 2.3 bridging OH per nm²", "species": "EtOH (ethanol), adsorbed whole. Its O is bonded to 1 Hf of the surface. It donates 1 hydrogen bond.", "structure_from": "r²SCAN+rVV10 in our DFT code relaxed it, after a search with a learned potential. It's the lowest structure found in which the adsorbate stays whole, and its reactions, which may lead lower, weren't searched for. In that functional it lies at -1.49 eV from the clean slab and the free adsorbate.", "series": ["Core levels after adsorption of water and the alcohols, ROH, on hydroxylated monoclinic HfO₂(-111), with 2.3 terminal OH and 2.3 bridging OH per nm², changing the group R", "Core levels after adsorption of ethyl compounds, EtX, on hydroxylated monoclinic HfO₂(-111), with 2.3 terminal OH and 2.3 bridging OH per nm², changing the head group X", "Core levels after adsorption of EtOH on hydroxylated crystalline oxides, changing the oxide", "Core levels after adsorption of EtOH on hydroxylated HfO₂, changing its form and face", "Core levels after adsorption of EtOH on the metals, nitrides and oxides that meet in selective deposition, changing the surface", "Core levels after adsorption of EtOH on monoclinic HfO₂(-111), changing how the surface is ended"], "slab": "The slab was cut from the bulk crystal, with 3 trilayers, of which the lowest is held. Water was split on it, at places that were sought with the learned potential PET-MAD and ranked in r²SCAN+rVV10. Its back has the same ending, which is held too. Here its cell has 18 H, 79 O, 36 Hf and 2 C in all, on 1.31 nm², which makes 0.76 of the added species per nm². A terminal OH can lean over to bridge two Hf at almost no change of energy, so an adsorbate can move it. On the like face of ZrO₂ every OH is bridging.", "definition": "A binding energy is the energy that takes one electron out of that atom's core shell, with the other electrons relaxed and the nuclei held, as in the main line of an X-ray photoelectron spectrum (XPS). It counts from the clean face's vacuum level, with the substrate's own lines held where they are on the clean face, as spectra are aligned in practice. A measured spectrum counts from the sample's Fermi level, and so lies several eV lower, so it's the distances between the lines here, the substrate's included, that compare with one. A shift is this line less the other, so that a positive one is a higher binding energy. Its initial-state part is the change in the depth of the shell's Kohn–Sham level without a hole, and its final-state part is the rest, which is negative where the hole is better screened. Satellites, multiplets and vibrations are left out.", "method": "Plane-wave PAW DFT in VASP 6.6.1, in r²SCAN, HSE06 and PBEsol, all on that one structure, with a cutoff of 450 eV, real-space projectors, Gaussian smearing of 0.05 eV, the Γ point, and the Coulomb kernel cut off across the vacuum. The PAW files are H, O, Hf_sv_GW and C. Each energy is the difference of two self-consistent total energies, with and without the hole (ΔSCF). The hole is spherical and has no spin, and the rest of the core is frozen. The runs have no spin. The electron leaves the slab. Our own classical correction turns the thin slab, with a hole in every cell, into a thick solid with one hole. It treats the hole as a charge in a layered dielectric (after Komsa and Pasquarello, Phys. Rev. Lett. 110, 095505, 2013), whose permittivity is the slab's own answer to a field in r²SCAN. With a hole the bands' fillings are held, with few or no empty bands, so VASP's warnings of too few bands and of their order are expected. The energy is minimised until a step gains under 3 meV, or for at most 16 steps (twice, if those still gain over 30), in PBEsol from the ground state's orbitals, and then in each other functional from the last one's. That aims at the state which grows out of the ground state, though where the hole pulls an empty level down, electrons can drift into it. Charges are Bader's, from critic2, and count the hole's own. They're only a rough guide to a shift, since a hole makes its atom's basin swell, and the border between two atoms of one element moves easily. So a species' gain of Bader electrons overstates what the hole draws from the slab, most of all where its atom is bonded to the surface. A bond here is a distance within about 0.4 Å of the sum of two covalent radii.", "scale": "The calculation gives only differences, so each functional is made to match one measured line of each element, which no shift depends on: O 1s at 539.9 eV in H2O gas (as given by Ozaki et al., 2016); C 1s at 290.84 eV in CH4 gas (as given by Wang and Chong, 2025); Hf 4f7/2 at 14.2 eV from the Fermi level in hafnium (as given by the X-Ray Data Booklet), with HSE06 made to match r²SCAN on HfCl4 gas instead. ", "known_errors": "Our lab check was on OH, water and small molecules on oxides, half of them on TiO₂. r²SCAN missed 14 measured shifts between two lines of one element in one sample by 0.30 eV on average, or 11% of their mean size (HSE06 by 0.31 eV and PBEsol by 0.29 eV), and by 1.1 at most, and had the right sign in 14 of the 14 of 0.2 eV or more. It missed 4 distances between lines of unlike elements by 0.34 eV on average, or 0.16% (HSE06 by 0.26 eV and PBEsol by 0.53 eV), and by 0.5 at most. That met our own marks. It had no case like this one, with such a species on this sort of substrate, so these values' errors may be larger. A transition metal's own line in a compound is less sure: r²SCAN missed 6 measured shifts of Ti, Cr, Fe and Co between gases by 0.45 eV on average, or 18% (HSE06 by 0.30 eV). The scale of Hf is set in a metallic crystal, and carries over to other materials less well. On such scales r²SCAN's binding energies of gases were off from measurements by -0.1 to +0.1 eV for Sn, -1.2 to -0.3 eV for Ti, -1.1 to -0.3 eV for Cr, +0.3 to +0.4 eV for Fe and +0.2 to +0.9 eV for Co (at most 0.3%), and no other element was tested. A distance between such a line and another element's has that error too, and shifts between like compounds should be surer. On the molecules by which we chose the PAW files, r²SCAN's shifts differed on average from those of all-electron PySCF, whose whole core relaxes, by 0.03 eV for O (2%; 8 molecules; 0.05 eV in the final-state part alone), 0.05 eV for C (1%; 10 molecules; 0.03 eV in the final-state part alone) and 0.04 eV for Hf (2%; 3 molecules; 0.25 eV in the final-state part alone). In tests on a few insulators and semiconductors, a line moved by 0.03 eV on average and 0.16 at most with the holes twice as far apart, at the same coverage (21 holes, in PBEsol); by 0.03 eV on average and 0.10 at most with a thicker slab (9 holes, in PBEsol); by 0.01 eV on average and 0.08 at most with a finer k-mesh (15 holes, in PBEsol); by 0.03 eV on average and 0.13 at most with a cutoff of 600 eV and exact projectors (9 holes, in r²SCAN). Between our thin slabs of one compound, the distance of the substrate's own lines from each other varies by up to about 0.4 eV (0.7 in SrTiO₃). No shift of a surface species from a free molecule was checked against measurements, and such a one also has the error of the face's vacuum level. The lines are for this coverage, and include the field of the species in the other cells. In three PBEsol tests outside metals, a quarter of the coverage moved a line by 0.14 to 0.37 eV, or 14 to 27% of the species' change to the vacuum level. A line also depends on its structure: bonds 0.02 Å shorter moved one molecule's Hf 4f by 0.22 eV.", "substrate": {"about": "Its own lines are of a hole on one atom near the clean slab's middle, which is only 5 Å under its outermost atoms, moved by their initial-state shifts to the mean of that element's atoms there.", "binding_energy_eV": {"Hf 4f7/2": {"r²SCAN": 21.33, "HSE06": 21.31, "PBEsol": 20.97}, "O 1s": {"r²SCAN": 535.2, "HSE06": 535.2, "PBEsol": 535.35}}, "standard_deviation_of_those_atoms'_levels_in_r²SCAN_eV": {"Hf": 0.05, "O": 0.21}, "electronic_permittivity_in_the_slab's_middle_in_r²SCAN": 4.5, "change_of_the_vacuum_level_from_the_clean_face's_in_r²SCAN_eV": -0.4}, "lines": [{"line": "O 1s", "atom": "O1", "which_is": "O in EtOH, bonded to H and C, and to Hf of the surface", "atoms_like_it_with_itself": 1, "bond_lengths_ang": {"H": [1.01], "C": [1.44], "surface Hf": [2.28]}, "hydrogen_bonds": ["donated to O, 1.64 Å from the H"], "height_over_the_clean_face's_outermost_heavy_atom_ang": 0.4, "binding_energy_eV": {"r²SCAN": 537.82, "HSE06": 537.83, "PBEsol": 537.83}, "shifts": [{"from": "the substrate's own line", "eV": {"r²SCAN": 2.62, "HSE06": 2.64, "PBEsol": 2.48}, "initial-state_part_in_r²SCAN_eV": 1.23, "final-state_part_in_r²SCAN_eV": 1.39}, {"from": "free EtOH's O bonded to H and C", "eV": {"r²SCAN": -0.94, "HSE06": -0.93, "PBEsol": -1.0}, "initial-state_part_in_r²SCAN_eV": 1.05, "final-state_part_in_r²SCAN_eV": -1.99}], "in_r²SCAN": {"bader_charge_without_and_with_the_hole_e": [-1.26, -0.79], "species'_gain_of_bader_electrons_with_the_hole": 0.18, "correction_for_the_hole's_images_already_included_eV": 2.64}}, {"line": "C 1s", "atom": "C2", "which_is": "C in EtOH, bonded to 2 H, O and C", "atoms_like_it_with_itself": 1, "bond_lengths_ang": {"H": [1.09, 1.09], "O": [1.44], "C": [1.51]}, "height_over_the_clean_face's_outermost_heavy_atom_ang": 1.3, "binding_energy_eV": {"r²SCAN": 291.52, "HSE06": 291.58, "PBEsol": 291.45}, "shifts": [{"from": "free EtOH's C bonded to 2 H, O and C", "eV": {"r²SCAN": -0.82, "HSE06": -0.8, "PBEsol": -0.9}, "initial-state_part_in_r²SCAN_eV": 0.58, "final-state_part_in_r²SCAN_eV": -1.4}], "in_r²SCAN": {"bader_charge_without_and_with_the_hole_e": [0.48, -0.6], "species'_gain_of_bader_electrons_with_the_hole": 0.13, "correction_for_the_hole's_images_already_included_eV": 2.76}}, {"line": "C 1s", "atom": "C3", "which_is": "C in EtOH, bonded to 3 H and C", "atoms_like_it_with_itself": 1, "bond_lengths_ang": {"H": [1.09, 1.09, 1.09], "C": [1.51]}, "height_over_the_clean_face's_outermost_heavy_atom_ang": 2.7, "binding_energy_eV": {"r²SCAN": 290.37, "HSE06": 290.39, "PBEsol": 290.33}, "shifts": [{"from": "free EtOH's C bonded to 3 H and C", "eV": {"r²SCAN": -0.37, "HSE06": -0.36, "PBEsol": -0.44}, "initial-state_part_in_r²SCAN_eV": 0.65, "final-state_part_in_r²SCAN_eV": -1.02}], "in_r²SCAN": {"bader_charge_without_and_with_the_hole_e": [0.01, -1.12], "species'_gain_of_bader_electrons_with_the_hole": 0.09, "correction_for_the_hole's_images_already_included_eV": 3.0}}, {"line": "Hf 4f7/2", "atom": "Hf4", "which_is": "surface Hf bonded to 6 O, and to O of the species", "atoms_like_it_with_itself": 1, "bond_lengths_ang": {"O": [2.06, 2.12, 2.14, 2.15, 2.17, 2.25], "species O": [2.28]}, "height_over_the_clean_face's_outermost_heavy_atom_ang": -1.8, "binding_energy_eV": {"r²SCAN": 21.49, "HSE06": 21.49, "PBEsol": 21.12}, "shifts": [{"from": "the substrate's own line", "eV": {"r²SCAN": 0.16, "HSE06": 0.18, "PBEsol": 0.15}, "initial-state_part_in_r²SCAN_eV": 0.09, "final-state_part_in_r²SCAN_eV": 0.07}], "in_r²SCAN": {"bader_charge_without_and_with_the_hole_e": [2.67, 2.81], "correction_for_the_hole's_images_already_included_eV": 2.3}}], "agreement_of_the_functionals": {"shifts_whose_sign_they_agree_on": 5, "shifts_whose_sign_they_disagree_on": 0, "their_mean_span": "0.09 eV, or 9% of the shifts' mean size"}, "clean_face's_top_atoms'_binding_energies_in_r²SCAN_eV": ["O bonded to H and Hf, 0.0 Å deep: 535.96", "Hf bonded to 7 O, 1.9 Å deep: 21.28", "Hf bonded to 7 O, 2.2 Å deep: 21.59", "O bonded to H and 2 Hf, 0.6 Å deep: 536.22", "O bonded to 3 Hf, 1.3 Å deep: 534.75", "O bonded to 3 Hf, 1.2 Å deep: 535.15", "Hf bonded to 6 O, 1.9 Å deep: 21.52", "O bonded to 4 Hf, 2.8 Å deep: 535.51", "O bonded to 3 Hf, 2.0 Å deep: 534.75", "O bonded to 3 Hf, 1.7 Å deep: 535.11", "O bonded to 3 Hf, 3.2 Å deep: 535.19"], "structure": {"about": "In Å, with z along the outward normal. The atoms with lines are numbered, and the rest of the species and the slab's nearest atoms follow.", "cell_ang": [[11.87, 0.0, 0.0], [-4.945, 11.033, 0.0], [0.0, 0.0, 25.0]], "atoms": ["O1 0.00 0.00 0.00", "C2 0.37 1.07 0.89", "C3 0.43 0.56 2.32", "Hf4 -0.60 0.24 -2.19", "H 1.18 -0.22 2.42", "H -0.54 0.16 2.63", "H 0.70 1.38 2.99", "H -0.38 1.85 0.77", "H 1.33 1.49 0.57", "H 0.79 -0.62 -0.02", "O 2.17 -1.43 -0.35", "O -0.54 0.00 -4.24", "O 1.45 0.82 -2.23", "O -1.85 -1.38 -1.57", "O 0.53 -1.59 -2.34", "O -1.02 2.31 -1.71", "O -2.65 0.68 -2.99", "H -2.60 1.98 0.16", "H 2.95 -1.43 0.20", "O 1.61 3.42 -1.03", "H 1.45 -3.22 -0.61", "Hf 2.52 -1.03 -2.38", "H 2.13 4.17 -0.64", "O -3.38 2.03 -0.38", "Hf -2.30 0.81 -5.10", "Hf -3.62 -1.31 -2.62", "Hf -0.75 -3.19 -2.10", "Hf -3.09 2.63 -2.31", "O 0.94 -3.95 -1.01", "Hf 2.66 2.40 -2.64"]}, "run_times": ["the ground state of a slab in VASP, in PBEsol and then r²SCAN and then HSE06, with its answer to a field (135 atoms): 5,463 s on 16 vCPUs (AMD EPYC).", "a core hole of a slab in VASP, in PBEsol and then r²SCAN and then HSE06, 4 runs (135 atoms): 1,755 to 2,307 s each on 16 vCPUs (AMD EPYC, Intel Xeon)."]}